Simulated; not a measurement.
{"formula": "Ga2O3", "space_group": "C2/m", "property": "point defect", "of": {"defect": "Sn on Ga's site", "site": ["Ga", "4i", 0.3413, 0, 0.1855]}, "method": {"name": "r²SCAN supercell at one k-point, searched from several starting structures in PBEsol, corrected for its size, and set against HSE06's band edges, with the energies of the states that are stable or nearly so from a larger supercell of 160 atoms", "program": "VASP 6.6.1, with our DFT code for the band edges and the permittivity, and pydefect 0.10.1 for the correction", "known_error": "Twenty donors' levels were 0.15 eV from measured ones on average, but the seven deeper than 0.1 eV were 0.4 off and the worst 1.4; formation energies were 0.5 eV off for Schottky and Frenkel pairs, nearly all in halides, and a like calculation of neutral oxygen vacancies was 0.8 eV off; those tests had no larger supercell."}, "notes": ["Only the nearest neighbours are listed, so longer bonds may be left out. An element's sites are numbered in the order in which the structure lists them. HSE06 often makes so wide a gap too narrow, by a few tenths of an eV or, in the widest, by over 2 eV, so levels may lie further from one edge or both than is given, and one just inside the true gap may be missed. The edges' error also passes into the formation energies of charged states, and of those with a shallow or localised carrier.", "The remaining notes are on the crystal's structure and ground state.", "The gap in r²SCAN is typically 20 to 30% too narrow, by our tests."], "caution": "Some of these results are doubtful; see the notes after them.", "structure": {"cell": {"a": 12.255, "b": 3.039, "c": 5.808, "beta": 103.81}, "sites": [["Ga", "4i", 0.0905, 0, 0.2948], ["Ga", "4i", 0.3413, 0, 0.1855], ["O", "4i", 0.1642, 0, 0.6092], ["O", "4i", 0.1733, 0, 0.0635], ["O", "4i", 0.4963, 0, 0.7562]], "relaxed_in": "r²SCAN", "starting_structure": "a measured one from the Crystallography Open Database"}, "values": {"host_band_gap_eV": 4.18, "stable_charges": [1, 0], "transition_levels": [{"charges": "+1/0", "above_valence_band_eV": 4.15, "below_conduction_band_eV": 0.03, "kind": "shallow donor"}], "formation_energy_with_fermi_level_at_valence_band_top_eV": {"+1": -2.84, "0": 1.3}, "formation_energy_with_fermi_level_in_mid_gap_eV": -0.75, "growth_for_these_energies": {"favours_the_defect": "most", "chemical_potentials_from_elements_at_0_K_eV": {"Sn": 0.0, "Ga": -1.01}, "in_equilibrium_with": ["elemental Sn", "solid SnO₂ from the Materials Project"]}}, "measured": ["Measured on Ga2O3 (β, C2/m): defect level below the conduction band 10 meV (for Sn, donor, activation energy)."], "ground_state": {"method": "r²SCAN", "program": "our DFT code", "energy_above_hull_meV_per_atom": 0, "magnetic_order": "none"}, "notes_on_the_results": {"notes": ["Charges from +1 to −1 were calculated, in a supercell of 80 atoms whose images lie 9.5 Å apart. There, at one mean-value k-point, away from Γ, VASP relaxed 26 defect structures with PBEsol, and then, with r²SCAN, the best at each charge that the defect held. A relaxation stops, often at its first step in the second functional, once it is predicted to gain under 4 meV more in the first or 8 meV in the second, and that gain is counted. One that runs out of steps may have up to 50 meV left. The size correction (after Kumagai and Oba) uses a static permittivity of 10.0 to 12.4 by axis. Each of two sites of Ga had its own search through the charges. The numbers here are for the site Ga2, on which the defect costs least in r²SCAN, to within 0.05 eV, at a charge of +1.", "Aligned by the mean electrostatic potential, HSE06's valence-band top lies 0.85 eV below r²SCAN's, and its conduction-band bottom 0.33 eV above r²SCAN's, whose gap is 3.00 eV with the supercell's settings. Unless it is said below, a deep level stays put while those edges move, so its depth changes by that edge's shift.", "With r²SCAN, VASP also relaxed the states that are stable or nearly so in a larger supercell, of 160 atoms whose images lie 12.2 Å apart, and corrected them likewise. That changed their energies by −0.01 eV at +1. The results include those changes, while the structures and any other state's energy are the first cell's. Counting from the valence-band top, the first cell alone gave (+1/0) shallow, about 0.03 eV from the conduction-band bottom by a hydrogen-like model.", "The level (+1/0) is shallow: no deeper state of its electron was found by a search that began in PBEsol, and a hydrogen-like model with a calculated band mass of 0.26 free-electron masses binds it by roughly 0.03 eV.", "At a charge of +1, it has 6 O at 2.02 to 2.10 Å, where Ga had 6 O at 1.94 to 2.08 Å.", "At a charge of −1 the extra electrons spread widely from each of the search's usual starting structures that settled in PBEsol, whose conduction band lies too low. So four distorted starting structures were relaxed again at a k-point where that band lies 1.18 eV higher. The lowest structure that kept those electrons localised was relaxed in r²SCAN at the usual k-point, and kept them there too.", "The levels on the other site are only for information, and are from r²SCAN's energies in the first supercell, counted from HSE06's valence-band top. On Ga1 it costs 0.96 eV more in mid-gap, and has (+1/0) at 3.86 eV.", "With the Fermi level at the valence-band top, the formation energy is 6.89 eV at a charge of −1. By these runs that charge is never stable, and in a larger cell the defect may not keep it.", "O₂ is taken as no richer than at 1000 K and 1 bar, and all else is at 0 K. With the Fermi level less than 2.84 eV above the valence-band top its energy is below zero, so it would form until it had pushed the Fermi level back."]}, "run_times": {"this_property": ["Our DFT code, r²SCAN single point (10 atoms, 96 k-points): 14 s on 4 vCPUs (Intel Xeon).", "Our DFT code, HSE06 single point with band energies (10 atoms, 72 k-points, bands at 5 k-points): 32 s on 16 vCPUs (Intel Xeon).", "Our DFT code, r²SCAN single point with band energies (10 atoms, 200 k-points, bands at 4 k-points): 5 s on 4 vCPUs (Intel Xeon).", "Our DFT code, r²SCAN DFPT Γ-point phonons, permittivity and Born charges with their ground state (10 atoms, 96 k-points, further k-points of its own for the field's response): 20 s on 16 vCPUs (Intel Xeon).", "pydefect, finite-size charge corrections, 36 runs: 2 to 4 s each on 4 vCPUs (AMD EPYC), summing to 79 s.", "Its runs, timed or not, include those on the perfect crystal, and any on an element, but not those behind its hull of competing phases."]}}